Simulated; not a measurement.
{"material": "P6₃/mmc Ti(0001) on Fd-3m HfW₂(111)", "family": "joints between two conductors", "design": {"substrate": "HfW2", "film": "Ti", "fit": 1}, "method": "One abrupt interface between two stoichiometric slabs in vacuum, at 0 K, with the film strained to the substrate. Indices are on the axes of each space group's standard setting. Each crystal was relaxed beforehand in r²SCAN+rVV10 in VASP. The learned potential PET-MAD ranked its faces and endings, and with D3 chose the arrangement, and but for magnetic metals and some other magnets set the film's thinning and inner displacements and each slab's far face, which DFT holds as they are. r²SCAN+rVV10 in our DFT code (PAW, 480 eV, dipole correction) relaxed up to 6 Å on each side of the interface, and the same atoms of each slab alone, for up to three pairs of endings. The values are those of the pair with the highest work of separation less the cost of its two cuts, which is the potential's less what the bare slabs gain in DFT.", "check_against_measurements": {"summary": "The works were compared with published values for 30 pairs. The 6 pairs of solid elements, whose values rest on estimated surface energies, were 0.27 J/m² off (root mean square), but the 24 of a metal on a carbide, nitride or boride, mostly measured as liquid drops and then raised by 28% (the median by which the solid metals' calculated surface energies exceed their liquids' measured surface tensions), were 1.3 J/m² too high on average, and their differences hardly beat predicting none (1.15 against 1.26 J/m²). The work functions of 41 faces, nearly all of elements, were 0.31 eV off, and 0.11 eV too low on average. Works between other compounds, and the distance, are unchecked. About a fifth of the library was added after this comparison: most of its magnets, ordered alloys and semimetals, every crystal of over 24 atoms, and those with Pr, Nd or a noble gas.", "properties": {"work of separation": {"bar": "missed, with an error in a change of 1.18 J/m², against a bar of 0.45 and 1.44 for predicting no change", "least_change_taken_as_resolved": "1.45 J/m²"}, "contact potential": {"bar": "missed, with an error in a change of 0.41 eV, against a bar of 0.30 and 0.82 for predicting no change", "least_change_taken_as_resolved": "0.45 eV"}}}, "warnings": ["Nothing tests how far the two crystals would react in time, or whether this interface could be grown. Other faces, endings or oxygen contents can give very different values."], "caution": "Some of these results are doubtful; see the notes after them.", "substrate": {"formula": "HfW2", "space_group": "Fd-3m", "lattice_lengths_A": [7.558, 7.558, 7.558], "face": "(111)", "cells_in_the_ending": 1, "outer_planes_before_relaxing": "W₃, Hf at 1.6 Å, W at 2.2 Å, Hf at 2.7 Å", "on_the_relaxed_bare_face": "each element's outermost atom lies at a depth of 0.0 Å for W and 1.5 Å for Hf", "bare_work_function_eV": 5.12}, "film": {"formula": "Ti", "space_group": "P6_3/mmc", "lattice_lengths_A": [2.93, 2.93, 4.638], "face": "(0001)", "cells_in_the_ending": 1, "outer_planes_before_relaxing": "Ti, Ti at 2.3 Å", "note": "The lattice lengths are the unstrained crystal's, and the bare levels the strained film's.", "bare_work_function_eV": 4.63}, "fit": "13 cells of Ti(0001) on 4 of HfW₂(111), with [2-750] along [10-1], in 98.9 Å² and 137 atoms; the film is strained by +1.2% and +1.2% in the plane and −0.7% along its normal", "values": {"work_of_separation_J_per_m2": 5.77, "shortest_distance_across_A": 2.59, "contact_potential_eV": -0.49}, "standard_errors": {}, "definitions": {"work_of_separation_J_per_m2": "The energy to part the interface into two relaxed slabs, with the film still strained.", "shortest_distance_across_A": "The shortest distance between an atom of the substrate and one of the film.", "contact_potential_eV": "The film's work function less the substrate's, on the bare faces that join."}, "search": ["the learned potential PET-MAD, with D3's dispersion, relaxed 48 placings of 3 pairs of endings, and has a work of separation of 5.96 J/m² for this one", "HfW₂ ends, before relaxing and in one cell of its face, in W₃, Hf at 1.6 Å, W at 2.2 Å, Hf at 2.7 Å", "Ti ends, before relaxing and in one cell of its face, in Ti, Ti at 2.3 Å"], "other_endings": ["in the same DFT with HfW₂ ending in Hf, W at 0.5 Å, Hf at 1.1 Å, W₃ at 2.7 Å, which ranks 1.28 J/m² behind: contact potential +0.89 eV and work of separation 4.47 J/m², with a bare work function of 3.75 eV for HfW₂ and Ti–Hf nearest across (its joined cell's furthest atom, of Ti, moved 0.50 Å)"], "bonding": "shortest distance across 2.59 Å (Ti–W, the film's atom first); contacts within 1.17 times their covalent radii and 0.7 Å of both atoms' shortest: Ti–W 50.5 per nm² at 2.59–3.34 Å, Ti–Hf 4.0 per nm² at 3.01–3.17 Å", "structure": {"cell_A": [[10.689, 0.0, 0.0], [-5.344, 9.257, 0.0], [0.0, 0.0, 35.84]], "symbols": "Hf W Hf W W W Hf W Hf W W W Hf W Hf W W W Hf W Hf W W W Hf W Hf W W W Hf W Hf W W W Hf W Hf W W W Hf W Hf W W W Hf W Hf W W W Hf W Hf W W W Hf W Hf W W W Hf W Hf W W W Ti Ti Ti Ti Ti Ti Ti Ti Ti Ti Ti Ti Ti Ti Ti Ti Ti Ti Ti Ti Ti Ti Ti Ti Ti Ti Ti Ti Ti Ti Ti Ti Ti Ti Ti Ti Ti Ti Ti Ti Ti Ti Ti Ti Ti Ti Ti Ti Ti Ti Ti Ti Ti Ti Ti Ti Ti Ti Ti Ti Ti Ti Ti Ti Ti", "substrate_atoms": 72, "positions_from_the_learned_potential_A": [[2.68, 1.55, 6.64], [0.01, 0.0, 7.05], [0.01, 3.09, 7.56], [4.01, 0.77, 9.17], [1.34, 0.77, 9.17], [2.68, 3.08, 9.17], [0.0, 3.09, 10.81], [2.67, 1.54, 11.35], [0.0, 0.0, 11.9], [1.34, 2.31, 13.53], [-1.34, 2.32, 13.53], [-2.67, 9.25, 13.55], [-5.34, 9.26, 15.19], [-0.0, 3.08, 15.7], [2.68, 1.54, 16.26], [-1.3, 3.84, 17.88], [1.37, 3.83, 17.88], [0.03, 1.49, 17.89], [0.01, 6.18, 6.64], [-2.66, 4.63, 7.05], [-2.66, 7.72, 7.56], [1.34, 5.4, 9.17], [-1.33, 5.4, 9.17], [0.01, 7.71, 9.17], [-2.67, 7.71, 10.81], [0.0, 6.17, 11.35], [8.02, 4.63, 11.9], [-1.34, 6.94, 13.55], [-4.01, 6.94, 13.55], [-0.0, 4.63, 13.53], [8.01, 4.63, 15.21], [-2.68, 7.72, 15.74], [-0.01, 6.17, 16.27], [-4.02, 8.46, 17.97], [-1.31, 8.51, 17.91], [-2.65, 6.17, 18.0], [8.02, 1.55, 6.64], [5.36, 0.0, 7.05], [5.36, 3.09, 7.56], [9.36, 0.77, 9.17], [6.68, 0.77, 9.17], [8.02, 3.08, 9.17], [5.35, 3.09, 10.81], [8.02, 1.54, 11.35], [5.34, -0.0, 11.9], [6.68, 2.32, 13.54], [4.01, 2.31, 13.54], [8.02, 0.0, 13.53], [5.34, 0.0, 15.19], [5.36, 3.1, 15.73], [8.02, 1.55, 16.26], [4.0, 3.86, 17.9], [6.72, 3.91, 17.99], [5.38, 1.57, 17.9], [5.35, 6.18, 6.64], [2.68, 4.63, 7.05], [2.68, 7.72, 7.56], [6.68, 5.4, 9.17], [4.01, 5.4, 9.17], [5.35, 7.71, 9.17], [2.68, 7.71, 10.81], [5.35, 6.17, 11.35], [2.67, 4.63, 11.9], [4.01, 6.94, 13.53], [1.33, 6.94, 13.53], [5.35, 4.63, 13.54], [2.67, 4.63, 15.17], [2.66, 7.72, 15.69], [5.33, 6.17, 16.25], [1.31, 8.51, 17.89], [3.98, 8.51, 17.9], [2.6, 6.16, 17.88], [-2.86, 8.8, 29.2], [-2.44, 7.14, 27.05], [-2.86, 8.8, 24.71], [-2.31, 6.93, 22.57], [-2.48, 8.19, 20.35], [0.43, 1.68, 29.2], [0.84, 0.02, 27.05], [0.43, 1.68, 24.71], [-4.37, 9.21, 22.55], [0.18, 3.0, 20.18], [4.95, 8.09, 29.2], [5.37, 6.43, 27.05], [4.95, 8.09, 24.71], [5.08, 6.58, 22.26], [5.27, 9.21, 20.2], [-1.63, 3.82, 29.2], [-1.21, 2.15, 27.05], [-1.62, 3.82, 24.71], [-1.2, 2.15, 22.32], [-2.16, 4.19, 20.32], [8.24, 0.97, 29.2], [3.31, 8.56, 27.05], [8.24, 0.97, 24.71], [3.4, 8.73, 22.5], [8.07, 1.47, 19.44], [2.07, 7.38, 29.2], [2.49, 5.71, 27.05], [2.08, 7.38, 24.71], [2.43, 5.77, 22.54], [2.51, 7.69, 20.25], [7.01, 5.95, 29.2], [7.42, 4.29, 27.05], [7.01, 5.95, 24.71], [7.29, 4.19, 22.62], [6.84, 5.88, 20.52], [6.18, 3.1, 29.2], [6.6, 1.44, 27.05], [6.19, 3.11, 24.71], [6.65, 1.39, 22.32], [5.53, 3.14, 20.26], [5.36, 0.25, 29.2], [0.43, 7.85, 27.05], [5.37, 0.26, 24.71], [0.38, 7.84, 22.39], [5.41, 0.11, 20.16], [-0.81, 6.66, 29.2], [-0.39, 5.0, 27.05], [-0.8, 6.67, 24.71], [-0.23, 4.9, 22.27], [0.0, 6.21, 19.46], [4.13, 5.24, 29.2], [4.54, 3.58, 27.05], [4.13, 5.24, 24.71], [4.43, 3.7, 22.52], [4.91, 6.26, 19.25], [3.31, 2.39, 29.2], [3.72, 0.73, 27.05], [3.31, 2.39, 24.71], [3.85, 0.81, 22.34], [2.74, 1.6, 19.44], [1.25, 4.53, 29.2], [1.67, 2.87, 27.05], [1.25, 4.53, 24.71], [1.73, 2.79, 22.37], [2.64, 4.55, 20.18]], "relaxed_positions_A": [[2.68, 1.55, 6.64], [0.01, 0.0, 7.05], [0.01, 3.09, 7.56], [4.01, 0.77, 9.17], [1.34, 0.77, 9.17], [2.68, 3.08, 9.17], [0.0, 3.09, 10.81], [2.67, 1.54, 11.35], [0.0, 0.0, 11.9], [1.34, 2.31, 13.53], [-1.34, 2.32, 13.53], [-2.67, 9.25, 13.54], [-5.34, 9.25, 15.18], [0.01, 3.08, 15.7], [2.68, 1.53, 16.26], [-1.3, 3.86, 17.86], [1.38, 3.83, 17.87], [0.03, 1.51, 17.88], [0.01, 6.18, 6.64], [-2.66, 4.63, 7.05], [-2.66, 7.72, 7.56], [1.34, 5.4, 9.17], [-1.33, 5.4, 9.17], [0.01, 7.71, 9.17], [-2.67, 7.71, 10.81], [0.0, 6.17, 11.35], [8.02, 4.63, 11.9], [-1.34, 6.94, 13.54], [-4.01, 6.94, 13.54], [-0.0, 4.63, 13.53], [8.01, 4.63, 15.19], [-2.68, 7.7, 15.73], [-0.0, 6.17, 16.26], [-4.01, 8.47, 17.93], [-1.31, 8.49, 17.89], [-2.64, 6.16, 17.96], [8.02, 1.55, 6.64], [5.36, 0.0, 7.05], [5.36, 3.09, 7.56], [9.36, 0.77, 9.17], [6.68, 0.77, 9.17], [8.02, 3.08, 9.17], [5.35, 3.09, 10.81], [8.02, 1.54, 11.35], [5.34, 0.0, 11.9], [6.69, 2.31, 13.53], [4.01, 2.31, 13.53], [8.02, 0.0, 13.53], [5.34, -0.0, 15.18], [5.36, 3.09, 15.72], [8.02, 1.55, 16.27], [4.02, 3.85, 17.9], [6.73, 3.89, 17.95], [5.38, 1.55, 17.89], [5.35, 6.18, 6.64], [2.68, 4.63, 7.05], [2.68, 7.72, 7.56], [6.68, 5.4, 9.17], [4.01, 5.4, 9.17], [5.35, 7.71, 9.17], [2.68, 7.71, 10.81], [5.35, 6.17, 11.35], [2.67, 4.63, 11.9], [4.01, 6.94, 13.53], [1.33, 6.94, 13.53], [5.35, 4.63, 13.54], [2.68, 4.62, 15.17], [2.67, 7.72, 15.69], [5.33, 6.18, 16.25], [1.31, 8.5, 17.88], [3.98, 8.51, 17.89], [2.62, 6.14, 17.87], [-2.87, 8.82, 29.21], [-2.45, 7.16, 27.05], [-2.86, 8.83, 24.71], [-2.34, 7.04, 22.6], [-2.49, 8.07, 20.28], [0.42, 1.7, 29.21], [0.84, 0.04, 27.05], [0.43, 1.71, 24.71], [-4.41, 9.27, 22.56], [0.21, 3.02, 20.22], [4.94, 8.11, 29.21], [5.36, 6.45, 27.05], [4.95, 8.12, 24.71], [5.11, 6.59, 22.35], [5.27, 9.24, 20.2], [-1.63, 3.84, 29.21], [-1.22, 2.18, 27.05], [-1.63, 3.84, 24.71], [-1.18, 2.16, 22.37], [-2.15, 4.27, 20.26], [8.23, 0.99, 29.21], [3.31, 8.59, 27.05], [8.24, 0.99, 24.71], [3.37, 8.74, 22.49], [8.06, 1.46, 19.43], [2.07, 7.4, 29.21], [2.48, 5.74, 27.05], [2.07, 7.4, 24.71], [2.43, 5.75, 22.56], [2.52, 7.67, 20.24], [7.0, 5.98, 29.21], [7.42, 4.32, 27.05], [7.0, 5.98, 24.71], [7.33, 4.2, 22.61], [6.8, 5.78, 20.58], [6.18, 3.13, 29.21], [6.59, 1.47, 27.05], [6.18, 3.13, 24.71], [6.62, 1.43, 22.37], [5.56, 3.07, 20.26], [5.36, 0.28, 29.21], [0.43, 7.88, 27.05], [5.36, 0.28, 24.71], [0.4, 7.87, 22.45], [5.39, 0.1, 20.2], [-0.81, 6.69, 29.21], [-0.39, 5.03, 27.05], [-0.81, 6.69, 24.71], [-0.26, 4.96, 22.29], [0.07, 6.18, 19.42], [4.12, 5.26, 29.21], [4.54, 3.6, 27.05], [4.13, 5.27, 24.71], [4.49, 3.7, 22.55], [4.97, 6.28, 19.24], [3.3, 2.42, 29.21], [3.72, 0.75, 27.05], [3.3, 2.42, 24.71], [3.77, 0.83, 22.33], [2.74, 1.57, 19.42], [1.24, 4.55, 29.21], [1.66, 2.89, 27.05], [1.25, 4.55, 24.71], [1.69, 2.89, 22.5], [2.7, 4.54, 20.19]], "largest_force_eV_per_A": 0.028}, "notes_on_the_results": {"warnings": ["The joined cell has rearranged, moving an atom of Ti in Ti by 1.6 Å, and another search could end elsewhere."]}, "run_times": ["structure search with the learned potential PET-MAD and D3 (137 atoms): 435 s on 16 vCPUs (AMD EPYC).", "r²SCAN+rVV10 relaxation of a slab in our DFT code, 5 runs (65 to 137 atoms): 56 to 1,065 s each on 16 vCPUs (AMD EPYC).", "r²SCAN+rVV10 single point of a slab in our DFT code, 2 runs (137 atoms): 248 s each on 60 vCPUs (AMD EPYC).", "r²SCAN+rVV10 single point of a slab in our DFT code, 3 runs (65 to 72 atoms): 48 to 182 s each on 16 vCPUs (AMD EPYC)."]}